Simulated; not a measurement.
{"formula": "BaS2O7", "space_group": "P-1", "property": "relaxed structure and formation energy", "method": {"name": "r²SCAN", "program": "dft", "known_error": "On oxides and halides in our tests, it missed measured formation enthalpies by 0.07 eV per atom and volumes by 1% on average. Its competing phases and elements may have used any of our builds. Put on one zero, their energies agreed within 0.13 meV per atom in nine of ten, but about one magnetic run in fifty ended in another state."}, "notes": ["The hull is built from a list of measured and predicted phases of these elements, in the same method. Most of those were relaxed by a learned potential and then loosely by DFT, which in a few left the potential's cell as it was.", "A label such as Ba1 counts that element's sites, in the structure's order.", "The formation energy is relative to bcc Ba, orthorhombic S₈ and O₂ molecules.", "The gap in r²SCAN is typically 20 to 30% too narrow, by our tests."], "caution": "Some of these results are doubtful; see the notes after them.", "values": {"formation_energy_eV_per_atom": -1.933, "energy_above_hull_meV_per_atom": 14, "cohesive_energy_eV_per_atom": 4.72, "band_gap_eV": 5.94, "gap_is_direct": true, "least_direct_gap_eV": 5.94, "density_g_per_cm3": 2.74, "volume_Å3_per_atom": 19.02, "magnetic_order": "none", "dimensions_of_bonding": 3, "is_polar": false, "nearest_neighbours_Å": {"S–O": 1.44, "Ba–O": 2.62}, "neighbours": {"Ba1": "8 O at 2.62 to 3.09 Å [distorted BaO₈ hexagonal bipyramid]", "Ba2": "10 O (8 at 2.73 to 2.90 and 2 at 3.36 Å)", "S1": "4 O (2 at 1.44, 1 at 1.45 and 1 at 1.70 Å)", "S2": "4 O (2 at 1.45, 1 at 1.47 and 1 at 1.61 Å)", "O1, O2 and O5": "1 S at 1.44 to 1.45 Å and 1 Ba at 2.62 to 2.74 Å", "O3 and O7": "1 S at 1.45 to 1.47 Å and 2 Ba at 2.82 to 3.09 Å", "O4": "2 S at 1.61 and 1.70 Å (120° apart)", "O6": "1 S at 1.45 Å and 2 Ba at 2.81 and 3.36 Å"}, "shortest_distances_of_other_pairs_Å": {"Ba–S": 3.53}, "lowest_mixture_of_other_formulas": [{"formula": "BaS4O13", "space_group": "C2/c", "share_of_atoms": 0.6, "formation_energy_eV_per_atom": -1.611, "structure_is_from": "the Materials Project"}, {"formula": "BaSO4", "space_group": "Pnma", "share_of_atoms": 0.4, "formation_energy_eV_per_atom": -2.453, "structure_is_from": "the Materials Project"}], "energy_above_that_mixture_meV_per_atom": 14}, "structure": {"cell": {"a": 5.202, "b": 8.038, "c": 10.257, "alpha": 99.65, "beta": 103.44, "gamma": 108.95}, "sites": [["Ba", "1a", 0, 0, 0], ["Ba", "1h", 0.5, 0.5, 0.5], ["S", "2i", -0.007, 0.6942, 0.2783], ["S", "2i", 0.1703, 0.6917, 0.7803], ["O", "2i", 0.0018, 0.8039, 0.18], ["O", "2i", 0.195, 0.2939, 0.6408], ["O", "2i", -0.1075, 0.7036, 0.7744], ["O", "2i", 0.1736, 0.5161, 0.8345], ["O", "2i", 0.2658, 0.6976, 0.3536], ["O", "2i", 0.2116, 0.6646, 0.6448], ["O", "2i", 0.3993, 0.8399, 0.8903]], "relaxed_in": "r²SCAN", "before_relaxation": {"source": "a guess, made by putting other elements into another crystal's structure, and relaxing or resizing it with learned potentials", "space_group": "P-1", "cell": {"a": 5.692, "b": 8.033, "c": 9.621, "alpha": 92.7, "beta": 95.75, "gamma": 109.14}, "sites": [["Ba", "1a", 0, 0, 0], ["Ba", "1h", 0.5, 0.5, 0.5], ["S", "2i", 0.0191, 0.6118, 0.2516], ["S", "2i", 0.3187, 0.7512, 0.8025], ["O", "2i", 0.0464, 0.755, 0.1627], ["O", "2i", 0.0863, 0.3666, 0.6204], ["O", "2i", 0.1116, 0.8187, 0.7834], ["O", "2i", 0.1976, 0.5482, 0.847], ["O", "2i", 0.2374, 0.5574, 0.2732], ["O", "2i", 0.4335, 0.7396, 0.6764], ["O", "2i", 0.4959, 0.8289, 0.9258]]}}, "notes_on_the_results": {"notes": ["DFT reaches this structure both by itself and after a learned potential has taken the relaxation's first steps. No distortion of lower symmetry was looked for, except any that an order of spins or orbitals brings, so the crystal may be unstable against one.", "The crystal's relaxation moved far from the starting structure.", "Through its 8 O, Ba1 shares edges with 2 Ba and 2 S, and corners with 2 Ba and 4 S. Through its 10 O, Ba2 shares edges with 2 Ba and 2 S, and corners with 2 Ba and 6 S. Through its 4 O, S1 shares corners with 3 Ba and 1 S (S–O–S 120°). Through its 4 O, S2 shares edges with 2 Ba, and corners with 2 Ba and 1 S (S–O–S 120°).", "Another structure of this formula, one built by analogy with a form of MgS₂O₇, in space group P-1 too, is level with the crystal, and its volume is about 2% smaller.", "No moments survive from a start with parallel spins.", "The band gap is direct, at Γ."]}, "run_times": {"relaxation_and_ground_state": ["The learned potential PET-MAD, first guess at the structure, which DFT may not use (20 atoms): 27 s on 4 vCPUs (Intel Xeon).", "r²SCAN single point, 3 runs (20 atoms): from 8 s (30 k-points, spin-polarised) to 15 s (120 k-points) on 16 vCPUs (AMD EPYC), summing to 34 s.", "r²SCAN relaxation, 3 runs (20 atoms): from 8 s (24 k-points, 2 steps) to 16 s (30 k-points, 12 steps) on 16 vCPUs (AMD EPYC), summing to 38 s.", "r²SCAN single point with band energies, 2 runs (20 atoms, 30 k-points): 10 s (bands at 44 k-points) and 18 s (bands at 113 k-points) on 16 vCPUs (AMD EPYC).", "Together these used 28 vCPU-minutes."]}}